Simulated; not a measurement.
{"formula": "TiSnS3", "space_group": "Pnma", "property": "lattice thermal conductivity", "of": {"temperature_K": 600}, "method": {"name": "the phonons' Boltzmann equation with three-phonon, four-phonon and isotope scattering, and wave-like tunnelling between branches, on forces from r²SCAN+rVV10", "program": "The DFT code, phono3py 4.13 and FourPhonon 1.3, with our own scripts for the force constants", "known_error": "In our tests near 300 K, some in PBEsol, crystals that were too anharmonic for this method or had imaginary modes came out at 0.3 to 4 times the measured value."}, "notes": ["The crystal is taken as perfectly ordered, and any mixing of its elements on one kind of site, as in a solid solution, would usually lower the conductivity, and greatly if their masses differ widely.", "An element's sites are numbered in the order in which the structure lists them.", "Wavevectors q are in the reciprocal axes of the conventional cell.", "The values leave out spin–orbit coupling."], "caution": "Some of these results are doubtful; see the notes after them.", "structure": {"cell": {"a": 8.971, "b": 3.563, "c": 13.435}, "sites": [["Ti", "4c", 0.1566, 0.25, 0.0477], ["Sn", "4c", 0.0454, 0.25, 0.6714], ["S", "4c", 0.0139, 0.25, 0.8946], ["S", "4c", 0.1795, 0.25, 0.4915], ["S", "4c", 0.2581, 0.25, 0.2146]], "relaxed_in": "r²SCAN+rVV10", "starting_structure": "a calculated one from the Alexandria database"}, "values": {"conductivity_W_per_m_K": null}, "ground_state": {"method": "r²SCAN+rVV10", "program": "dft", "energy_above_hull_meV_per_atom": 0, "magnetic_order": "none"}, "notes_on_the_results": {"notes": ["The conductivity isn't settled, since at 600 K the calculated widths of its phonons are on average 16.3% of their frequencies, counting none as over 100%, and we trust this perturbation theory only up to 8%. The fitted force constants give no imaginary phonon.", "Much of the heat would pass by tunnelling between modes, which this method overestimates in a crystal of weakly bound layers, chains or molecules. The solution itself came to 0.83 W/(m K), as a mean over directions. That and the figures below may be far off, and count as no values. In our tests, crystals that were too anharmonic mostly came out at 0.4 to 0.9 times their measured conductivities, but CuI at 4 times. The force constants were fitted to the forces in 70 randomly displaced supercells, with Born charges found by perturbation theory with r²SCAN.", "By direction, the solution came to 0.56 W/(m K) along a, 1.46 along b and 0.49 along c. The lowest isn't settled, since much of it is tunnelling between modes, which this method overestimates across weakly bound layers or chains. The middle principal value, 0.56, may be too high, since 50% of it is tunnelling between modes, which this method overestimates across weakly bound chains or molecules.", "The heat capacity is 1.88 MJ/(m³ K). In displacements as large as classical thermal motion's, the cubic forces are 27% of the harmonic ones. The strongest bonds set that figure, which says little of a loosely held atom. Over all the modes, most of which carry little heat, the phonons' widths are on average 16.3% of their frequencies. Four-phonon collisions make 25% of the scattering of those that carry the heat.", "Half of the heat is carried by phonons below 49 cm⁻¹, and nine tenths below 159, in a spectrum that reaches 374. Half is carried by free paths of over 4.9 nm, in modes that hold 0.89% of the heat capacity. Half is carried by phonons that are faster than 2.0 km/s, and half by those that live longer than 2.9 ps. These medians follow whichever modes still carry the heat, so more scattering can raise them.", "By frequency, in steps of 20 cm⁻¹ from zero, the shares of the heat are 20, 28, 10, 9, 8, 7, 5, 4, 3 and 3%, with 4% above 200. By branch, counted from the lowest at each wavevector, the first 6 carry 16, 17, 9, 2, 7 and 2%, and the other 54 together 48%.", "These are the 8 modes with the largest shares of the heat on this mesh of 225 wavevectors, each with its number of equivalent wavevectors, its frequency, speed and lifetime, and their joint share: branch 1 at q = (0, 0, 1/3), ×2, 17 cm⁻¹, 1.9 km/s, 45 ps, 6.4%; branch 2 at q = (0, 1/15, 0), ×2, 17 cm⁻¹, 2.7 km/s, 24 ps, 4.3%; branch 3 at q = (1/5, 0, 0), ×2, 24 cm⁻¹, 2.9 km/s, 16 ps, 4.2%; branch 5 at q = (0, 1/15, 1/3), ×4, 39 cm⁻¹, 3.6 km/s, 5.5 ps, 4.1%; branch 3 at q = (0, 1/15, 0), ×2, 33 cm⁻¹, 5.0 km/s, 5.6 ps, 3.4%; branch 2 at q = (0, 0, 1/3), ×2, 19 cm⁻¹, 2.2 km/s, 18 ps, 3.1%; branch 1 at q = (1/5, 0, 0), ×2, 18 cm⁻¹, 2.2 km/s, 18 ps, 2.8%; branch 1 at q = (1/5, 1/15, 0), ×4, 21 cm⁻¹, 1.9 km/s, 11 ps, 2.1%. The modes nearest Γ also stand for the longer waves that the mesh misses, so their shares, and those of the lowest frequencies, depend on the mesh. The four-phonon rates are sampled at random, so the lifetime and share of a mode that is scattered mostly that way can be far off.", "It would be 29% higher without four-phonon scattering, 1% higher with one isotope of each element, and the same by relaxation times, which treat every collision as resisting the flow. Tunnelling between modes gives 39% of it, or 0.32 W/(m K), which is left out of the shares of the heat above. Our own correction for the longest sound waves, which phono3py's mesh samples poorly, gives 10% of the conductivity. In grains of 100 nm, whose walls scatter every phonon, it is 0.76 W/(m K), or 92% as much. That includes 0.32 W/(m K) of tunnelling, which was calculated again with the walls' scattering added to the modes' widths. Of the heat in those grains, tunnelling aside, half is carried below 59 cm⁻¹ and nine tenths below 170, and the lowest three branches carry 34%. Tunnelling isn't calculated again for the mean values without four-phonon scattering and with one isotope of each element, but is held at 0.32 W/(m K).", "By the fitted force constants, the lowest optical mode at Γ is 38 cm⁻¹, moving the atoms mostly along b, with 50% of its kinetic energy on Sn, 32% on S (11% on S2 and 11% on S3) and 18% on Ti; and the lowest mode of the waves that double the cell, at q = (0, 0, 1/2), is 25 cm⁻¹, moving the atoms mostly along b, with 48% of its kinetic energy on Sn, 34% on S (12% on S3 and 12% on S2) and 18% on Ti. Under 40 cm⁻¹ the fit can be off by tens of cm⁻¹, and can hide a weak instability. A mode can be low because its atoms are heavy, so these shares needn't show which atom is held most loosely.", "At 600 K its phonons are strongly damped. Heat then also shifts their frequencies, which is left out, and can change the value by a third or more.", "A separate calculation of its harmonic spectrum, by frozen waves, found no imaginary mode at its own wavevectors.", "The remaining notes are on the crystal's structure and ground state.", "In r²SCAN+rVV10, a gap as narrow as this crystal's is often half the real one, or less."]}, "run_times": {"this_property": ["Drawing of randomly displaced supercells: 2 s on 4 vCPUs (AMD EPYC).", "r²SCAN+rVV10 single point, 74 runs: from 10 s (60 atoms, 14 k-points) to 2.5 min (100 atoms, 12 k-points) on 16 vCPUs, summing to 60 min.", "r²SCAN DFPT permittivity and Born charges with their ground state (20 atoms, 84 k-points, 360-point k-mesh for the density and further k-points of its own for the field's response): 4.2 min on 16 vCPUs (Intel Xeon).", "phono3py and FourPhonon, phonon Boltzmann transport with three-phonon scattering and randomly sampled four-phonon processes, after a fit of force constants to given forces (20 atoms, 225 three-phonon q-points): 3.3 min on 16 vCPUs (AMD EPYC).", "Together these used 18 vCPU-hours."]}}